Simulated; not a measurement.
{"formula": "MnWO4", "space_group": "P2_1/c", "property": "refractive index and optical absorption", "method": {"name": "r²SCAN+U by independent particles, moved to HSE06's gap, without excitons, local fields, phonons or spin–orbit coupling", "program": "dft", "known_error": "We have no test on magnets, and in our tests on 54 other crystals with direct gaps over 1.2 eV, it missed the refractive index measured below the gap by 3% on average."}, "notes": ["HSE06 can hold up moments and open a false gap in a compound that is really a metal, as many with one d electron or a mixed valence are.", "The onsets share the error of HSE06's gap. In our tests on 44 magnetic insulators of 3d metals, HSE06 missed the measured gap, mostly an edge of absorption, by 0.7 eV on average, and was usually too wide.", "The remaining notes are on the crystal's structure and ground state.", "In our tests on oxides of divalent Mn or Ni, the gap in r²SCAN with a U was mostly too narrow, by up to 1.8 eV.", "r²SCAN+U can choose the wrong magnetic order, or give one to a crystal that really has none."], "caution": "Some of these results are doubtful; see the notes after them.", "values": {"refractive_index_at_long_wavelengths": 2.53, "electronic_permittivity": 6.39, "refractive_index_at_589_nm": 2.77, "refractive_index_at_589_nm_by_polarisation": {"at 10° from c": 2.58, "along b": 2.68, "at 32° from a": 3.03}, "birefringence_at_long_wavelengths": 0.254, "birefringence_at_589_nm": 0.451, "abbe_number": null, "onset_of_direct_absorption_at_1_per_μm_eV": 1.48, "onset_above_band_gap_eV": 0.63, "onset_of_direct_absorption_at_10_per_μm_eV": 2.56, "direct_absorption_at_589_nm_per_μm": 2.1, "efficiency_of_an_ideal_solar_cell_0.5_μm_thick_by_direct_absorption_percent": 18.5}, "measured": ["Measured on MnWO4 (monoclinic wolframite-type, P2/c): electronic permittivity 5.48 (single crystal, along b, 10 K, polarized infrared reflectivity).", "Measured on MnWO4 (monoclinic wolframite-type, P2/c): electronic permittivity 5.59 (single crystal, along a, 10 K, polarized infrared reflectivity).", "Measured on MnWO4 (huebnerite, P2/c): refractive index 2.22 (at 589 nm).", "Measured on MnWO4 (hübnerite, P2/c): size of the birefringence 0.13 (single crystal, at 589 nm)."], "structure": {"cell": {"a": 5.669, "b": 4.76, "c": 5.571, "beta": 111.44}, "sites": [["Mn", "2a", 0, 0, 0], ["W", "2d", 0.5, 0, 0.5], ["O", "4e", 0.1851, 0.1755, 0.3834], ["O", "4e", 0.3751, 0.7234, 0.6866]], "relaxed_in": "r²SCAN+U (U = 1.7 eV on Mn and 3 eV on W)", "starting_structure": "a calculated one from the Alexandria database"}, "ground_state": {"method": "r²SCAN+U", "program": "dft", "energy_above_hull_meV_per_atom": 95, "magnetic_order": "antiferromagnetic", "kind_of_order_is_decided_in_this_method": false}, "notes_on_the_results": {"notes": ["Every transition is moved up by 0.43 eV, which makes the least direct gap 0.85 eV, as in HSE06. That is also its band gap, to within 0.02 eV.", "The transition across r²SCAN+U's least direct gap is weak: its Kane energy 2|p|²/m is 0.02 eV, as a mean over polarisations. The first transition at that point whose mean Kane energy is 1 eV or more lies 2.94 eV higher.", "Direct absorption that is under 1 per μm, but can still matter in a thick piece, begins at the least direct gap of 0.85 eV.", "Some polarisation reaches 1 per μm at 1.34 eV, and at 2.21 eV all of them do, a spread of 0.87 eV. The first polarisation lies at 28° from c and the last at 44° from a, 84° apart.", "Up to 8 eV, the mean ε₂, smoothed by 0.1 eV, has peaks of 6.2 at 3.1 eV and 6.9 at 5.1 eV.", "Light of 589 nm lies above the direct gap, so the index there is the real part of a complex one, which we haven't tested and which can change fast with the wavelength. The mean index rises by 0.3772 from 656 to 486 nm, for an Abbe number of 4.7, which doesn't count, since the crystal absorbs at or near those wavelengths.", "Sunlight (AM1.5G) offers 52.4 mA/cm² above the band gap of 0.84 eV, of which a film 500 nm thick on a mirror, with no reflection at its front, absorbs 36.5. With only the radiative loss of a perfect absorber with that gap, a film's efficiency would be 18.5%. That is as uncertain as the absorption near the edge.", "The shift exceeds the gap that it corrects, so the strength of the absorption near the edge is uncertain. Where that absorption is strong, the index is uncertain too, even at long wavelengths. In a magnet one shift for all transitions is crude, and those within an ion's own shell, which colour many such crystals, are missing. If p, d or f levels of W form a band edge, spin–orbit coupling mixes them, which can brighten a weak or forbidden transition, though not one that parity forbids, and can shrink the spread between polarisations.", "The remaining notes are on the crystal's structure and ground state.", "The crystal lies 95 meV per atom above another structure of this formula, a measured one (COD 9013908) in space group P2/c.", "The magnetic order is undecided, since the lowest states are too close to rank with confidence.", "The gap depends on the order: in r²SCAN+U and on the same k-points, another state, with a net moment of 5.0 μB per formula unit, has no gap."]}, "run_times": {"this_property": ["HSE06 single point with band energies (24 atoms, 24 k-points, bands at 5 k-points, spin-polarised): 51 s on 16 vCPUs (AMD EPYC).", "PBEsol+U single point (24 atoms, 8 k-points, spin-polarised): 9 s on 4 vCPUs (AMD EPYC).", "HSE06 single point (24 atoms, 24 k-points, spin-polarised): 43 s on 16 vCPUs (AMD EPYC).", "r²SCAN+U single point with independent-particle optics (24 atoms, 336 k-points, 168-point k-mesh for the optics, 211 bands, k·p interpolation between the k-points, spin-polarised): 2.3 min on 16 vCPUs (AMD EPYC).", "r²SCAN+U single point with independent-particle optics (24 atoms, 336 k-points, 1 k-point for the optics, 68 empty bands, spin-polarised): 2.3 min on 16 vCPUs (AMD EPYC).", "Together these used 99 vCPU-minutes."]}}